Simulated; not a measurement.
{"material": "β-Al₁.₂₅Ga₀.₇₅O₃/β-AlGaO₃ on β-Ga₂O₃(010)", "family": "junctions of β-Ga₂O₃'s alloys", "design": {"substrate": "beta-Ga2O3", "face": "010", "first": "beta-Al1.25Ga0.75O3", "second": "beta-AlGaO3"}, "junction": "β-Al₁.₂₅Ga₀.₇₅O₃/β-AlGaO₃ on β-Ga₂O₃(010)", "structure": "β-gallia", "substrate": "β-Ga₂O₃", "face": "(010)", "method": {"program": "dft", "version": "0.2.0 for most permittivities and relaxations of superlattices", "settings": "PAW at 520 eV. Each layer is relaxed in r²SCAN as a strained bulk crystal. Its band edges are those of a dielectric-dependent hybrid, which is PBE0 with its share of exact exchange set once to the inverse of the layer's electronic permittivity in r²SCAN. r²SCAN adds the shifts from a finer k-mesh and from spin–orbit coupling. The potentials at the atoms of an r²SCAN superlattice line up the two layers, whose middles are held while the interfaces relax, and the barriers are the mean of its two interfaces'."}, "check_against_measurements": {"summary": "The barrier for electrons was compared with 10 measured junctions of β-(Al,Ga)₂O₃ on β-Ga₂O₃ (Bhuiyan et al., 2020, 2021 and 2023; Wakabayashi et al., 2018), each a valence offset from photoemission plus measured gaps, with up to 52% Al, which was rounded to eighths. Its mean error was 0.07 eV in a value and 0.12 eV in a change between two junctions, but nine of the ten come from one laboratory and are uncertain by 0.15 to 0.2 eV, and four are on (100), which isn't offered here since its calculated value depends by up to 0.2 eV on where the alloy's cell is cut. The barrier for holes, on which the type of alignment rests, failed its check, and the face's effect, alloys with In or more Al, other substrates and the gaps are unchecked.", "properties": {"barrier for electrons": {"bar": "met", "least_change_taken_as_resolved": "0.2 eV"}}, "failed": {"barrier for holes": "an error in a change of 0.133 eV, against a bar of 0.06 and 0.125 for predicting no change"}}, "warnings": "An alloy is one small ordered cell, the interfaces are undoped, and the atoms don't vibrate. Whether a layer could be grown, or would relax its strain, separate or take another structure, is untested.", "definitions": "The barrier for electrons is the second layer's conduction edge less the first's, and that for holes is the first's valence edge less the second's. Of the four methods, the last is the result, and the only one that the check against measurements speaks of. The substrate only sets the lattice in the plane. Strain is positive under tension, against a lattice that in an alloy is interpolated linearly between calculated ones.", "barriers_from_the_first_layer_into_the_second_eV": {"r²SCAN": {"electrons": -0.172, "holes": -0.005}, "HSE06": {"electrons": -0.156, "holes": -0.009}, "dielectric-dependent hybrid": {"electrons": -0.187, "holes": -0.065}, "that hybrid with spin–orbit coupling": {"electrons": -0.187, "holes": -0.065}}, "calculated_alignment": "between straddling and staggered, as one barrier is under 0.1 eV", "layers": [{"material": "β-Al₁.₂₅Ga₀.₇₅O₃", "is_an_ordered_model_of_an_alloy": true, "strains_along_the_cell_vectors_in_the_plane_percent": [2.09, 2.33], "principal_strains_in_the_plane_percent": [2.06, 2.43], "strain_along_the_growth_percent": -1.56, "mean_bonds_A": {"Al–O": 1.946, "Al–O in tetrahedra": 1.797, "Ga–O in tetrahedra": 1.852}, "electronic_permittivity_r2scan": 3.28, "share_of_exact_exchange": 0.305, "orbitals_of_the_edges_r2scan": {"valence": {"O 2p": 0.98, "Al 3p": 0.006, "Ga 4p": 0.006}, "conduction": {"O 2s": 0.295, "O 2p": 0.07, "Al 3s": 0.232, "Al 3p": 0.006, "Ga 4s": 0.376, "Ga 4p": 0.022}}, "gap_eV": {"r²SCAN": 3.914, "HSE06": 5.047, "dielectric-dependent hybrid": 6.367, "that hybrid with spin–orbit coupling": 6.367}, "structure_before_relaxing_A": {"symbols": ["O", "O", "O", "O", "O", "O", "O", "O", "O", "O", "O", "O", "Al", "Al", "Al", "Al", "Al", "Ga", "Ga", "Ga"], "cell": [[5.809, 0.0, 0.0], [-2.925066, 11.899769, 0.0], [0.0, 0.0, 2.918885]], "positions": [[0.156354, 1.963462, 0.0], [2.764431, 2.05866, 0.0], [0.04208, 5.902285, 0.0], [2.841854, 5.997484, 0.0], [0.119503, 9.841109, 0.0], [2.72758, 9.936307, 0.0], [4.304387, 0.047599, 1.459442], [1.582036, 3.891225, 1.459442], [4.190113, 3.986423, 1.459442], [-1.306179, 7.913346, 1.459442], [1.301898, 8.008545, 1.459442], [-1.420453, 11.85217, 1.459442], [2.990452, 4.045922, 0.0], [-0.106518, 7.853848, 0.0], [1.356015, 1.903963, 1.459442], [1.527919, 9.995806, 1.459442], [4.354899, 1.070979, 0.0], [-1.470965, 10.82879, 0.0], [-0.008432, 4.878905, 1.459442], [2.892366, 7.020864, 1.459442]]}, "structure_after_relaxing_A": {"symbols": ["O", "O", "O", "O", "O", "O", "O", "O", "O", "O", "O", "O", "Al", "Al", "Al", "Al", "Al", "Ga", "Ga", "Ga"], "cell": [[5.809, 0.0, 0.0], [-2.925066, 11.899769, 0.0], [0.0, 0.0, 2.911936]], "positions": [[0.163925, 1.878439, 0.0], [2.797499, 2.056325, 0.0], [0.053176, 5.965688, 0.0], [2.836162, 5.921722, 0.0], [0.130848, 9.830662, 0.0], [2.664833, 9.999186, 0.0], [4.303023, 0.070143, 1.455968], [1.584389, 3.829642, 1.455968], [4.149592, 4.006646, 1.455968], [-1.25969, 7.895209, 1.455968], [1.298085, 8.052184, 1.455968], [-1.403967, 11.906521, 1.455968], [2.960225, 4.025649, 0.0], [-0.058758, 7.851049, 0.0], [1.377301, 1.873881, 1.455968], [1.480697, 10.052212, 1.455968], [4.361417, 1.082642, 0.0], [-1.487827, 10.809181, 0.0], [-0.015688, 4.853231, 1.455968], [2.904098, 7.037479, 1.455968]]}}, {"material": "β-AlGaO₃", "is_an_ordered_model_of_an_alloy": true, "strains_along_the_cell_vectors_in_the_plane_percent": [1.66, 1.85], "principal_strains_in_the_plane_percent": [1.64, 1.93], "strain_along_the_growth_percent": -1.58, "mean_bonds_A": {"Al–O": 1.942, "Ga–O in tetrahedra": 1.854}, "electronic_permittivity_r2scan": 3.37, "share_of_exact_exchange": 0.297, "orbitals_of_the_edges_r2scan": {"valence": {"O 2p": 0.981, "Ga 4p": 0.008}, "conduction": {"O 2s": 0.3, "O 2p": 0.061, "Al 3s": 0.198, "Ga 4s": 0.422, "Ga 4p": 0.018}}, "gap_eV": {"r²SCAN": 3.737, "HSE06": 4.881, "dielectric-dependent hybrid": 6.115, "that hybrid with spin–orbit coupling": 6.116}, "structure_before_relaxing_A": {"symbols": ["O", "O", "O", "O", "O", "O", "O", "O", "O", "O", "O", "O", "Al", "Al", "Al", "Al", "Ga", "Ga", "Ga", "Ga"], "cell": [[5.809, 0.0, 0.0], [-2.925066, 11.899769, 0.0], [0.0, 0.0, 2.942612]], "positions": [[0.156354, 1.963462, 0.0], [2.764431, 2.05866, 0.0], [0.04208, 5.902285, 0.0], [2.841854, 5.997484, 0.0], [0.119503, 9.841109, 0.0], [2.72758, 9.936307, 0.0], [4.304387, 0.047599, 1.471306], [1.582036, 3.891225, 1.471306], [4.190113, 3.986423, 1.471306], [-1.306179, 7.913346, 1.471306], [1.301898, 8.008545, 1.471306], [-1.420453, 11.85217, 1.471306], [2.990452, 4.045922, 0.0], [-0.106518, 7.853848, 0.0], [1.356015, 1.903963, 1.471306], [1.527919, 9.995806, 1.471306], [4.354899, 1.070979, 0.0], [-1.470965, 10.82879, 0.0], [-0.008432, 4.878905, 1.471306], [2.892366, 7.020864, 1.471306]]}, "structure_after_relaxing_A": {"symbols": ["O", "O", "O", "O", "O", "O", "O", "O", "O", "O", "O", "O", "Al", "Al", "Al", "Al", "Ga", "Ga", "Ga", "Ga"], "cell": [[5.809, 0.0, 0.0], [-2.925066, 11.899769, 0.0], [0.0, 0.0, 2.927117]], "positions": [[0.203395, 1.934882, 0.0], [2.757639, 2.091436, -0.0], [0.047462, 5.9645, 0.0], [2.836473, 5.935269, 0.0], [0.126295, 9.808333, 0.0], [2.680539, 9.964887, 0.0], [4.299005, -0.014615, 1.463558], [1.588828, 3.858448, 1.463558], [4.143072, 4.015002, 1.463558], [-1.259138, 7.884767, 1.463558], [1.295106, 8.041321, 1.463558], [-1.415071, 11.914385, 1.463558], [2.954693, 4.054115, 0.0], [-0.070759, 7.845654, -0.0], [1.391774, 1.89577, 1.463558], [1.49216, 10.003999, 1.463558], [4.36664, 1.090225, 0.0], [-1.482705, 10.809544, 0.0], [-0.020172, 4.85966, 1.463558], [2.904107, 7.040109, 1.463558]]}}], "superlattice": {"thicknesses_A": {"β-Al₁.₂₅Ga₀.₇₅O₃": 10.2, "β-AlGaO₃": 10.2}, "atoms_held": [2, 5, 9, 12, 16, 19, 22, 25, 29, 32, 36, 39, 44, 47, 50, 53, 58, 61, 64, 67, 71, 74, 78, 81, 85, 88, 93, 96, 100, 103, 107, 110, 113, 116, 121, 124, 127, 130, 135, 138], "structure_before_relaxing_A": {"symbols": ["O", "O", "O", "O", "O", "O", "O", "O", "O", "O", "O", "O", "O", "O", "O", "O", "O", "O", "O", "O", "O", "O", "O", "O", "O", "O", "O", "O", "O", "O", "O", "O", "O", "O", "O", "O", "O", "O", "O", "O", "O", "O", "Al", "Al", "Al", "Al", "Al", "Al", "Al", "Al", "Al", "Al", "Al", "Al", "Al", "Al", "Al", "Al", "Al", "Al", "Ga", "Ga", "Ga", "Ga", "Ga", "Ga", "Ga", "Ga", "Ga", "Ga", "O", "O", "O", "O", "O", "O", "O", "O", "O", "O", "O", "O", "O", "O", "O", "O", "O", "O", "O", "O", "O", "O", "O", "O", "O", "O", "O", "O", "O", "O", "O", "O", "O", "O", "O", "O", "O", "O", "O", "O", "O", "O", "Al", "Al", "Al", "Al", "Al", "Al", "Al", "Al", "Al", "Al", "Al", "Al", "Al", "Al", "Ga", "Ga", "Ga", "Ga", "Ga", "Ga", "Ga", "Ga", "Ga", "Ga", "Ga", "Ga", "Ga", "Ga"], "cell": [[5.809, 0.0, 0.0], [-2.925066, 11.899769, 0.0], [0.0, 0.0, 20.436686]], "positions": [[0.163925, 1.878439, 0.0], [0.163925, 1.878439, 2.911936], [0.163925, 1.878439, 5.823872], [0.163925, 1.878439, 8.735808], [2.797499, 2.056325, 2.911936], [2.797499, 2.056325, 5.823872], [2.797499, 2.056325, 8.735808], [0.053176, 5.965688, 0.0], [0.053176, 5.965688, 2.911936], [0.053176, 5.965688, 5.823872], [0.053176, 5.965688, 8.735808], [2.836162, 5.921722, 2.911936], [2.836162, 5.921722, 5.823872], [2.836162, 5.921722, 8.735808], [0.130848, 9.830662, 0.0], [0.130848, 9.830662, 2.911936], [0.130848, 9.830662, 5.823872], [0.130848, 9.830662, 8.735808], [2.664833, 9.999186, 2.911936], [2.664833, 9.999186, 5.823872], [2.664833, 9.999186, 8.735808], [4.303023, 0.070143, 1.455968], [4.303023, 0.070143, 4.367904], [4.303023, 0.070143, 7.27984], [1.584389, 3.829642, 1.455968], [1.584389, 3.829642, 4.367904], [1.584389, 3.829642, 7.27984], [1.584389, 3.829642, 10.191776], [4.149592, 4.006646, 1.455968], [4.149592, 4.006646, 4.367904], [4.149592, 4.006646, 7.27984], [-1.25969, 7.895209, 1.455968], [-1.25969, 7.895209, 4.367904], [-1.25969, 7.895209, 7.27984], [-1.25969, 7.895209, 10.191776], [1.298085, 8.052184, 1.455968], [1.298085, 8.052184, 4.367904], [1.298085, 8.052184, 7.27984], [1.521099, 0.006752, 1.455968], [1.521099, 0.006752, 4.367904], [1.521099, 0.006752, 7.27984], [1.521099, 0.006752, 10.191776], [2.960225, 4.025649, 0.0], [2.960225, 4.025649, 2.911936], [2.960225, 4.025649, 5.823872], [2.960225, 4.025649, 8.735808], [-0.058758, 7.851049, 2.911936], [-0.058758, 7.851049, 5.823872], [-0.058758, 7.851049, 8.735808], [1.377301, 1.873881, 1.455968], [1.377301, 1.873881, 4.367904], [1.377301, 1.873881, 7.27984], [1.480697, 10.052212, 1.455968], [1.480697, 10.052212, 4.367904], [1.480697, 10.052212, 7.27984], [1.480697, 10.052212, 10.191776], [4.361417, 1.082642, 0.0], [4.361417, 1.082642, 2.911936], [4.361417, 1.082642, 5.823872], [4.361417, 1.082642, 8.735808], [-1.487827, 10.809181, 2.911936], [-1.487827, 10.809181, 5.823872], [-1.487827, 10.809181, 8.735808], [-0.015688, 4.853231, 1.455968], [-0.015688, 4.853231, 4.367904], [-0.015688, 4.853231, 7.27984], [2.904098, 7.037479, 1.455968], [2.904098, 7.037479, 4.367904], [2.904098, 7.037479, 7.27984], [2.904098, 7.037479, 10.191776], [0.203395, 1.934882, 11.655335], [0.203395, 1.934882, 14.582452], [0.203395, 1.934882, 17.509569], [2.757639, 2.091436, 11.655335], [2.757639, 2.091436, 14.582452], [2.757639, 2.091436, 17.509569], [2.757639, 2.091436, 0.0], [0.047462, 5.9645, 11.655335], [0.047462, 5.9645, 14.582452], [0.047462, 5.9645, 17.509569], [2.836473, 5.935269, 11.655335], [2.836473, 5.935269, 14.582452], [2.836473, 5.935269, 17.509569], [2.836473, 5.935269, 0.0], [0.126295, 9.808333, 11.655335], [0.126295, 9.808333, 14.582452], [0.126295, 9.808333, 17.509569], [2.680539, 9.964887, 11.655335], [2.680539, 9.964887, 14.582452], [2.680539, 9.964887, 17.509569], [2.680539, 9.964887, 0.0], [1.373939, 11.885154, 10.191776], [1.373939, 11.885154, 13.118893], [1.373939, 11.885154, 16.04601], [1.373939, 11.885154, 18.973127], [1.588828, 3.858448, 13.118893], [1.588828, 3.858448, 16.04601], [1.588828, 3.858448, 18.973127], [4.143072, 4.015002, 10.191776], [4.143072, 4.015002, 13.118893], [4.143072, 4.015002, 16.04601], [4.143072, 4.015002, 18.973127], [-1.259138, 7.884767, 13.118893], [-1.259138, 7.884767, 16.04601], [-1.259138, 7.884767, 18.973127], [1.295106, 8.041321, 10.191776], [1.295106, 8.041321, 13.118893], [1.295106, 8.041321, 16.04601], [1.295106, 8.041321, 18.973127], [1.509995, 0.014616, 13.118893], [1.509995, 0.014616, 16.04601], [1.509995, 0.014616, 18.973127], [2.954693, 4.054115, 11.655335], [2.954693, 4.054115, 14.582452], [2.954693, 4.054115, 17.509569], [-0.070759, 7.845654, 11.655335], [-0.070759, 7.845654, 14.582452], [-0.070759, 7.845654, 17.509569], [-0.070759, 7.845654, 0.0], [1.391774, 1.89577, 10.191776], [1.391774, 1.89577, 13.118893], [1.391774, 1.89577, 16.04601], [1.391774, 1.89577, 18.973127], [1.49216, 10.003999, 13.118893], [1.49216, 10.003999, 16.04601], [1.49216, 10.003999, 18.973127], [4.36664, 1.090225, 11.655335], [4.36664, 1.090225, 14.582452], [4.36664, 1.090225, 17.509569], [-1.482705, 10.809544, 11.655335], [-1.482705, 10.809544, 14.582452], [-1.482705, 10.809544, 17.509569], [-1.482705, 10.809544, 0.0], [-0.020172, 4.85966, 10.191776], [-0.020172, 4.85966, 13.118893], [-0.020172, 4.85966, 16.04601], [-0.020172, 4.85966, 18.973127], [2.904107, 7.040109, 13.118893], [2.904107, 7.040109, 16.04601], [2.904107, 7.040109, 18.973127]]}, "structure_after_relaxing_A": {"symbols": ["O", "O", "O", "O", "O", "O", "O", "O", "O", "O", "O", "O", "O", "O", "O", "O", "O", "O", "O", "O", "O", "O", "O", "O", "O", "O", "O", "O", "O", "O", "O", "O", "O", "O", "O", "O", "O", "O", "O", "O", "O", "O", "Al", "Al", "Al", "Al", "Al", "Al", "Al", "Al", "Al", "Al", "Al", "Al", "Al", "Al", "Al", "Al", "Al", "Al", "Ga", "Ga", "Ga", "Ga", "Ga", "Ga", "Ga", "Ga", "Ga", "Ga", "O", "O", "O", "O", "O", "O", "O", "O", "O", "O", "O", "O", "O", "O", "O", "O", "O", "O", "O", "O", "O", "O", "O", "O", "O", "O", "O", "O", "O", "O", "O", "O", "O", "O", "O", "O", "O", "O", "O", "O", "O", "O", "Al", "Al", "Al", "Al", "Al", "Al", "Al", "Al", "Al", "Al", "Al", "Al", "Al", "Al", "Ga", "Ga", "Ga", "Ga", "Ga", "Ga", "Ga", "Ga", "Ga", "Ga", "Ga", "Ga", "Ga", "Ga"], "cell": [[5.809, 0.0, 0.0], [-2.925066, 11.899769, 0.0], [0.0, 0.0, 20.436686]], "positions": [[0.164498, 1.880222, -0.006576], [0.164926, 1.877903, 2.910157], [0.163925, 1.878439, 5.823872], [0.164406, 1.88147, 8.737767], [2.798349, 2.056347, 2.908796], [2.797499, 2.056325, 5.823872], [2.800162, 2.057682, 8.74347], [0.051013, 5.963698, -0.006879], [0.053064, 5.962847, 2.909778], [0.053176, 5.965688, 5.823872], [0.051407, 5.964972, 8.7387], [2.836191, 5.921113, 2.910725], [2.836162, 5.921722, 5.823872], [2.837245, 5.925146, 8.737174], [0.128604, 9.820036, -0.001674], [0.130597, 9.830052, 2.91029], [0.130848, 9.830662, 5.823872], [0.12906, 9.821032, 8.734026], [2.666211, 9.998797, 2.91182], [2.664833, 9.999186, 5.823872], [2.673537, 9.981262, 8.73192], [4.305199, 0.068052, 1.463229], [4.303023, 0.070143, 4.367904], [4.304707, 0.067537, 7.272064], [1.584843, 3.827965, 1.452312], [1.584389, 3.829642, 4.367904], [1.584778, 3.82871, 7.279814], [1.586884, 3.844389, 10.185115], [4.148941, 4.006276, 1.44908], [4.149592, 4.006646, 4.367904], [4.149406, 4.005917, 7.283296], [-1.260047, 7.88973, 1.455128], [-1.25969, 7.895209, 4.367904], [-1.260031, 7.891789, 7.278217], [-1.259292, 7.889305, 10.195176], [1.296657, 8.048148, 1.455528], [1.298085, 8.052184, 4.367904], [1.29671, 8.049023, 7.278267], [1.521183, 0.006373, 1.445739], [1.521099, 0.006752, 4.367904], [1.520962, 0.00622, 7.285048], [1.516333, 0.010742, 10.205994], [2.959851, 4.031792, -0.009927], [2.960715, 4.026345, 2.908691], [2.960225, 4.025649, 5.823872], [2.959565, 4.032847, 8.741384], [-0.059489, 7.849741, 2.910792], [-0.058758, 7.851049, 5.823872], [-0.063539, 7.848572, 8.734938], [1.37731, 1.874428, 1.454199], [1.377301, 1.873881, 4.367904], [1.377179, 1.874386, 7.278003], [1.483008, 10.047455, 1.454144], [1.480697, 10.052212, 4.367904], [1.482421, 10.047552, 7.280523], [1.486887, 10.026408, 10.191629], [4.363107, 1.082209, 0.01242], [4.362262, 1.082395, 2.915061], [4.361417, 1.082642, 5.823872], [4.363477, 1.083902, 8.720142], [-1.487099, 10.811306, 2.906639], [-1.487827, 10.809181, 5.823872], [-1.485803, 10.809485, 8.745694], [-0.015445, 4.85334, 1.450941], [-0.015688, 4.853231, 4.367904], [-0.015354, 4.854148, 7.281528], [2.902862, 7.036615, 1.453729], [2.904098, 7.037479, 4.367904], [2.903292, 7.038422, 7.279418], [2.904031, 7.038214, 10.19462], [0.203496, 1.930479, 11.656462], [0.203395, 1.934882, 14.582452], [0.202294, 1.928131, 17.508925], [2.756226, 2.089915, 11.661852], [2.757639, 2.091436, 14.582452], [2.756953, 2.087929, 17.50392], [2.800252, 2.05667, -0.012209], [0.050134, 5.965399, 11.658295], [0.047462, 5.9645, 14.582452], [0.049678, 5.964821, 17.509465], [2.835802, 5.931943, 11.656911], [2.836473, 5.935269, 14.582452], [2.835042, 5.932327, 17.50844], [2.836301, 5.924134, -0.005286], [0.128134, 9.817234, 11.653507], [0.126295, 9.808333, 14.582452], [0.12783, 9.814935, 17.512674], [2.67301, 9.98147, 11.651396], [2.680539, 9.964887, 14.582452], [2.671953, 9.979486, 17.515115], [2.6724, 9.980826, 0.000832], [1.376883, 11.925763, 10.132063], [1.372803, 11.888971, 13.110047], [1.373939, 11.885154, 16.04601], [1.376059, 11.924236, 19.034516], [1.588418, 3.859424, 13.118952], [1.588828, 3.858448, 16.04601], [1.586253, 3.842529, 18.981583], [4.146686, 4.011149, 10.203292], [4.143498, 4.015952, 13.122369], [4.143072, 4.015002, 16.04601], [4.145648, 4.01195, 18.964549], [-1.259197, 7.888091, 13.117482], [-1.259138, 7.884767, 16.04601], [-1.260347, 7.888607, 18.97268], [1.296996, 8.047231, 10.195432], [1.296485, 8.044322, 13.117443], [1.295106, 8.041321, 16.04601], [1.296005, 8.045606, 18.972658], [1.510158, 0.01476, 13.12434], [1.509995, 0.014616, 16.04601], [1.515235, 0.008639, 18.961753], [2.955885, 4.047094, 11.660641], [2.954693, 4.054115, 14.582452], [2.956476, 4.045869, 17.505905], [-0.066709, 7.847017, 11.654967], [-0.070759, 7.845654, 14.582452], [-0.067964, 7.845935, 17.512357], [-0.063269, 7.848052, -0.002816], [1.385227, 1.884421, 10.185325], [1.39166, 1.895119, 13.11791], [1.391774, 1.89577, 16.04601], [1.384348, 1.883228, 18.981004], [1.49051, 10.009397, 13.119088], [1.49216, 10.003999, 16.04601], [1.486117, 10.026321, 18.976836], [4.364722, 1.087858, 11.636515], [4.36664, 1.090225, 14.582452], [4.364446, 1.081951, 17.525726], [-1.484179, 10.810007, 11.665133], [-1.482705, 10.809544, 14.582452], [-1.484699, 10.80809, 17.502413], [-1.486536, 10.808292, -0.014209], [-0.017423, 4.856148, 10.198835], [-0.020146, 4.858289, 13.120588], [-0.020172, 4.85966, 16.04601], [-0.017802, 4.855213, 18.969056], [2.904608, 7.038656, 13.118411], [2.904107, 7.040109, 16.04601], [2.903182, 7.036387, 18.972767]]}}, "run_times": ["r²SCAN relaxation of a strained layer in the DFT code, 2 runs (20 atoms): 23 to 55 s each on 16 vCPUs (AMD EPYC).", "r²SCAN bands and permittivity of a strained layer in the DFT code, 2 runs (20 atoms): 193 to 262 s each on 16 vCPUs (AMD EPYC).", "r²SCAN, HSE06, dielectric-dependent hybrid and spin–orbit levels of a strained layer in the DFT code, 2 runs (20 atoms): 45 to 74 s each on 16 vCPUs (AMD EPYC).", "r²SCAN relaxation of the superlattice (140 atoms): 118 s on 16 vCPUs (Intel Xeon)."]}